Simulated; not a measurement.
{"formula": "SrWN3", "space_group": "P1", "property": "infrared spectrum", "method": {"name": "r²SCAN, from the harmonic vibrations at Γ and the Born charges", "program": "our DFT code", "known_error": "In our tests of r²SCAN on 200 measured infrared and Raman lines of 41 crystals, half of the frequencies were within 1.6% and nine in ten within 7%, soft ones worst, but no intensity was compared with a measurement."}, "notes": ["By symmetry, the optical modes are 27A, seen in both Raman and infrared spectra.", "Only a few kinds of bond are examined in naming a mode's motion, so it may also stretch others.", "The lines are at their harmonic, transverse frequencies. Stability away from Γ wasn't calculated. Intensities are areas, averaged over directions and for a mole of the formula as it's written. A relative one has the largest as 100. Only the main shares of the kinetic energy are given.", "The values leave out spin–orbit coupling.", "The remaining notes are on the crystal's structure and ground state.", "The gap in r²SCAN is typically 20 to 30% too narrow, by our tests."], "values": {"infrared_active_lines": 27, "strongest_line_cm-1": 723, "its_intensity_km_per_mol": 1525, "total_intensity_km_per_mol": 6705, "highest_polar_longitudinal_frequency_cm-1": 982, "lines": [{"frequency_cm-1": 78, "symmetry": "A", "relative_intensity": 0, "raman_active": true, "kinetic_energy": "Sr 59%, W 24%, N 17%"}, {"frequency_cm-1": 90, "symmetry": "A", "relative_intensity": 0, "raman_active": true, "kinetic_energy": "Sr 60%, W 34%"}, {"frequency_cm-1": 102, "symmetry": "A", "relative_intensity": 1, "raman_active": true, "kinetic_energy": "Sr 72%, W 24%"}, {"frequency_cm-1": 105, "symmetry": "A", "relative_intensity": 0, "raman_active": true, "kinetic_energy": "W 66%, Sr 24%"}, {"frequency_cm-1": 119, "symmetry": "A", "relative_intensity": 3, "raman_active": true, "kinetic_energy": "W 52%, Sr 41%"}, {"frequency_cm-1": 135, "symmetry": "A", "relative_intensity": 2, "raman_active": true, "kinetic_energy": "Sr 64%, W 27%"}, {"frequency_cm-1": 160, "symmetry": "A", "relative_intensity": 7, "raman_active": true, "kinetic_energy": "Sr 68%, W 25%"}, {"frequency_cm-1": 180, "symmetry": "A", "relative_intensity": 2, "raman_active": true, "kinetic_energy": "Sr 79%"}, {"frequency_cm-1": 193, "symmetry": "A", "relative_intensity": 2, "raman_active": true, "kinetic_energy": "Sr 37%, W 37%, N 26%"}, {"frequency_cm-1": 253, "symmetry": "A", "relative_intensity": 7, "raman_active": true, "kinetic_energy": "N 64%, W 33%"}, {"frequency_cm-1": 275, "symmetry": "A", "relative_intensity": 7, "raman_active": true, "kinetic_energy": "N 89%"}, {"frequency_cm-1": 325, "symmetry": "A", "relative_intensity": 5, "raman_active": true, "kinetic_energy": "N 95%"}, {"frequency_cm-1": 334, "symmetry": "A", "relative_intensity": 8, "raman_active": true, "kinetic_energy": "N 93%"}, {"frequency_cm-1": 340, "symmetry": "A", "relative_intensity": 10, "raman_active": true, "kinetic_energy": "N 94%"}, {"frequency_cm-1": 371, "symmetry": "A", "relative_intensity": 35, "raman_active": true, "kinetic_energy": "N 92%"}, {"frequency_cm-1": 393, "symmetry": "A", "relative_intensity": 11, "raman_active": true, "kinetic_energy": "N 95%"}, {"frequency_cm-1": 405, "symmetry": "A", "relative_intensity": 29, "raman_active": true, "kinetic_energy": "N 93%"}, {"frequency_cm-1": 457, "symmetry": "A", "relative_intensity": 2, "raman_active": true, "kinetic_energy": "N 98%"}, {"frequency_cm-1": 472, "symmetry": "A", "relative_intensity": 27, "raman_active": true, "kinetic_energy": "N 95%", "motion": "shifts N₂ groups"}, {"frequency_cm-1": 488, "symmetry": "A", "relative_intensity": 18, "raman_active": true, "kinetic_energy": "N 91%"}, {"frequency_cm-1": 557, "symmetry": "A", "relative_intensity": 15, "raman_active": true, "kinetic_energy": "N 91%", "motion": "shifts N₂ groups"}, {"frequency_cm-1": 632, "symmetry": "A", "relative_intensity": 33, "raman_active": true, "kinetic_energy": "N 98%", "motion": "turns N₂ groups"}, {"frequency_cm-1": 723, "symmetry": "A", "relative_intensity": 100, "raman_active": true, "kinetic_energy": "N 96%", "motion": "stretches W–N"}, {"frequency_cm-1": 817, "symmetry": "A", "relative_intensity": 45, "raman_active": true, "kinetic_energy": "N 92%", "motion": "stretches W–N"}, {"frequency_cm-1": 926, "symmetry": "A", "relative_intensity": 48, "raman_active": true, "kinetic_energy": "N 95%", "motion": "stretches W–N"}, {"frequency_cm-1": 933, "symmetry": "A", "relative_intensity": 12, "raman_active": true, "kinetic_energy": "N 97%", "motion": "stretches W–N"}, {"frequency_cm-1": 961, "symmetry": "A", "relative_intensity": 10, "raman_active": true, "kinetic_energy": "N 98%", "motion": "stretches W–N"}]}, "structure": {"cell": {"a": 3.666, "b": 6.343, "c": 6.63, "alpha": 110.07, "beta": 96.37, "gamma": 91.06}, "sites": [["Sr", "1a", 0, 0, 0], ["Sr", "1a", 0.063, 0.531, 0.4702], ["W", "1a", 0.4754, 0.5088, 0.9824], ["W", "1a", 0.5509, 0.0313, 0.477], ["N", "1a", 0.068, 0.101, 0.4238], ["N", "1a", 0.5142, 0.3341, 0.1436], ["N", "1a", 0.5217, 0.8064, 0.1672], ["N", "1a", 0.5648, 0.8615, 0.6422], ["N", "1a", 0.6461, 0.3712, 0.6832], ["N", "1a", 0.9494, 0.4867, 0.8472]], "relaxed_in": "r²SCAN", "starting_structure": "a calculated one from the Materials Project"}, "ground_state": {"method": "r²SCAN", "program": "our DFT code", "energy_above_hull_meV_per_atom": 51, "magnetic_order": "none"}, "notes_on_the_results": {"notes": ["The Born charges, as means over directions and each element's atoms, are 2.63 for Sr, 5.01 for W and −2.55 for N. A line's dipole needn't follow from the mean Born charges, since their principal values run from 2.16 to 3.30 for Sr, from 2.96 to 7.61 for W and from −6.76 to −0.31 for N.", "The remaining notes are on the crystal's structure and ground state.", "An estimate puts this formula's other structure higher. It rests on a stored DFT result in VASP's r²SCAN+rVV10, shifted by a fit to the scale of our DFT code's r²SCAN. Only the shift depends on a structure that a learned potential relaxed."]}, "run_times": {"this_property": ["Our DFT code, r²SCAN DFPT Γ-point phonons, permittivity and Born charges with their ground state (10 atoms, 112 k-points, further k-points of its own for the field's response): 2.2 min on 4 vCPUs (Intel Xeon 6975P-C)."]}}